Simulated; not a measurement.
{"formula": "BaMg6Ge2", "space_group": "P4/mmm", "property": "Bader charges", "method": {"name": "r²SCAN, with Bader's analysis of the density", "program": "our DFT code", "known_error": "In our tests on over 100 crystals, our DFT code's and VASP's mean charges of an element differed by 0.01 e in the median, and by about 0.3 e at most, in perchlorates, where our DFT code's match a calculation with all the electrons."}, "notes": ["Sites are numbered by element in the order of the structure's list, and are given only where an element's atoms differ by 0.05 e or more.", "A Bader charge is not an oxidation state: in a salt it's usually smaller, and in an alloy it also counts how the atoms share the space.", "Our own script averages the atoms' charges, and gives any maximum of the density on a bond between two like atoms of a non-metal or metalloid to those atoms.", "Electrons between the atoms, as in an electride, count as an atom's unless the density has a maximum there."], "structure": {"cell": {"a": 4.578, "c": 10.285}, "sites": [["Ba", "1a", 0, 0, 0], ["Mg", "1b", 0, 0, 0.5], ["Mg", "1d", 0.5, 0.5, 0.5], ["Mg", "4i", 0, 0.5, 0.2851], ["Ge", "2h", 0.5, 0.5, 0.1335]], "relaxed_in": "r²SCAN", "starting_structure": "a calculated one from the Alexandria database"}, "values": {"mean_charges_e": {"Ba": 1.21, "Mg": 0.57, "Ge": -2.3}, "charges_of_unlike_sites_e": {"Mg1": -1.17, "Mg2": -0.06, "Mg3": 1.16}, "mean_basin_volumes_Å3": {"Ba": 27.8, "Mg": 17.4, "Ge": 41.7}}, "ground_state": {"method": "r²SCAN", "program": "our DFT code", "energy_above_hull_meV_per_atom": 42, "magnetic_order": "none"}, "run_times": {"this_property": ["Our DFT code, r²SCAN single point with Bader charges (9 atoms, 432 k-points): 27 s on 4 vCPUs (AMD EPYC)."]}}